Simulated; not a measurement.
{"formula": "BaCaMg2Ni", "space_group": "P4/mmm", "property": "electric field gradients and quadrupole couplings", "method": {"name": "r²SCAN", "program": "our DFT code", "known_error": "These runs use our DFT code's usual PAW data, as the ground state did."}, "notes": ["The gradients are for atoms at rest. Vzz is the tensor's principal value of largest size. A coupling is the size of eQVzz/h, for the isotope's tabulated quadrupole moment Q (Stone, IAEA, INDC(NDS)-0833, 2021).", "The gradients are those of the magnetic state, whose order, uneven filling of the orbitals or slight distortion can give a site a gradient or an asymmetry that the structure's symmetry forbids. Where it makes a site's atoms differ, the largest is given. An NQR line leaves out the hyperfine field of that order, which would split it.", "The remaining notes are on the crystal's structure and ground state.", "r²SCAN can give a metal moments that are too large, or that the real one lacks, and can choose the wrong order."], "caution": "Some of these results are doubtful; see the notes after them.", "structure": {"cell": {"a": 5.237, "c": 5.266}, "sites": [["Ba", "1a", 0, 0, 0], ["Ca", "1c", 0.5, 0.5, 0], ["Mg", "2e", 0, 0.5, 0.5], ["Ni", "1d", 0.5, 0.5, 0.5]], "relaxed_in": "r²SCAN", "starting_structure": "a calculated one from the Alexandria database"}, "values": {"sites": {"Ba": {"Vzz_1e21_V_per_m2": -2.46, "asymmetry": 0.0, "isotope": "137Ba", "quadrupole_coupling_size_MHz": 14.0, "highest_NQR_line_MHz": 7.02}, "Ca": {"Vzz_1e21_V_per_m2": -3.3, "asymmetry": 0.0, "isotope": "43Ca", "quadrupole_coupling_size_MHz": 3.25, "highest_NQR_line_MHz": 0.697}, "Mg": {"Vzz_1e21_V_per_m2": -3.06, "asymmetry": 0.15, "Vzz_axis": "at right angles to c (towards a neighbouring Ni)", "isotope": "25Mg", "quadrupole_coupling_size_MHz": 14.7, "highest_NQR_line_MHz": 4.4}, "Ni": {"Vzz_1e21_V_per_m2": 5.39, "asymmetry": 0.0, "isotope": "61Ni", "quadrupole_coupling_size_MHz": 21.1, "highest_NQR_line_MHz": 10.5}}}, "ground_state": {"method": "r²SCAN", "program": "our DFT code", "energy_above_hull_meV_per_atom": null, "magnetic_order": "ferromagnetic"}, "notes_on_the_results": {"notes": ["Among the atoms of Mg, Vzz lies along 2 different directions.", "The gradient at Ni is less sure than the known error says. In our repeats of gradients over 0.3 × 10²¹ V/m² that passed our other checks, our DFT code's and VASP's sizes differed by over a quarter at 17 of 48 sites of Ni, against 4% of the sites of most other elements.", "At Ba, Ca and Ni, a coarser mesh of k-points may change the gradient by up to a quarter, or by 0.04 × 10²¹ V/m² where it is small.", "The remaining notes are on the crystal's structure and ground state.", "We don't give the energy above the hull, which is in doubt."]}, "run_times": {"this_property": ["Our DFT code, r²SCAN single point with electric field gradients (5 atoms, 2,662 k-points, spin-polarised): 55 s on 4 vCPUs (AMD EPYC).", "Our DFT code, r²SCAN single point with electric field gradients on a coarser k-mesh as a check (5 atoms, 1,296 k-points, spin-polarised): 2.1 min on 4 vCPUs (Intel Xeon).", "Together these used 12 vCPU-minutes."]}}